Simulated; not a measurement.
{"material": "A free film of wurtzite (P6₃mc) ZnO with (0001) faces, 6 layers of cations thick, in a 2×2 cell, at its crystal's own lattice, with 3 × (Cl⁻ added on the polarisation's positive face and H⁺ added on its negative one) in the cell", "series": ["A free film of a compound in the phase wurtzite (P6₃mc) with (0001) faces, 6 layers of cations thick, in a 2×2 cell, at its crystal's own lattice, with 3 × (Cl⁻ added on the polarisation's positive face and H⁺ added on its negative one) in the cell. What changes is the compound.", "A free film of wurtzite (P6₃mc) ZnO with (0001) faces, 6 layers of cations thick, in a 2×2 cell, at its crystal's own lattice. What changes is what cancels the polarisation's bound charge.", "A free film of wurtzite (P6₃mc) ZnO with (0001) faces, 6 layers of cations thick, in a 2×2 cell, at its crystal's own lattice, with n × (Cl⁻ added on the polarisation's positive face and H⁺ added on its negative one) in the cell. What changes is the number n."], "method": "Plane-wave PAW DFT in VASP 6.6.1, with static nuclei and a 600 eV cutoff, on a neutral periodic film of Zn24O24Cl3H3 with 14 Å of vacuum and a dipole correction. It was cut from the crystal's r²SCAN+rVV10 structure (indexed on a cell of 3.231, 3.231 and 5.200 Å at 90.0°, 90.0° and 120.0°), with a face of 6.461 × 6.461 Å at 60.0°. Energies are on a 3×3 k-mesh. There is no vibrational energy, substrate or electrode. The learned potential PET-MAD, with an electrostatic term of ours, relaxed 858 arrangements of a face on 1 cut of the crystal, with the inside held, and then 28 whole films. With its steps, r²SCAN+rVV10 relaxed 1 structure. No larger cell was searched, and no other phase unless the film fell into it. Its cations were cut only as they can be in the face's smallest cell. Every atom was free, with no symmetry. The other functionals' values are single points on that structure and on its crystal's. By our own marks, a film keeps its phase if at most a twentieth of its middle layers' bonds break, as few are new, and as vectors they lie within 0.28 Å of the crystal's on average. A bond that moves by over 1.2 Å counts as broken.", "known_errors": ["We have no measured energy for this sort of ending.", "The crystals' ionisation energies in HSE06, one-shot or self-consistent, against 9 from photoemission on oxides and GaN: 7% off on average (our mark is 10%), and 3 are too large in size; the changes between them are 71% off (mark 50%), and 24 of 27 go the right way. This missed our marks.", "A search with twice the effort, from another seed, found a lower form, by over 0.02 J/m², in 3 of 34 films with an ending or moved ions that keep their phase. The largest gain was 0.09 J/m², or 8% of their mean surface energy.", "The records give the forms so found, but a film with no such start may have missed as much.", "With hydrogen on the faces, the levels depend on which of several nearly tied arrangements is lowest. In 33 of our first 94 watered films with several forms, those within 0.1 eV of each other differed by over 0.5 eV in the vacuum's step, and by up to 1.9 eV, or 30% of an ionisation energy.", "In PBEsol, Quantum ESPRESSO's energies for each area differ from VASP's by 1.1% on average, in 82 of our bare films.", "On average over the 27 of our bare ZnO films that had both, one-shot HSE06 differs from self-consistent HSE06 by 0.4% in the energy for each area, +0.32 eV (+5.0%) in the ionisation energy and +0.09 eV (+3.4%) in the gap."], "doubts": ["Some of these results are doubtful; see the notes after them."], "thickness_at_the_crystal's_density_nm": 1.56, "r²SCAN+rVV10_phase": "Of the 48 bonds that its middle has as cut, it has broken 0, and it has made 0 new. As vectors they lie 0.09 Å from the crystal's. The coordination there is 4.0. So it keeps its phase.", "energies": {"about": "The film's energy over that of its crystal and the gases, for the area of its two faces, so it's their mean. The cell takes up 3 HCl, as free molecules at 0 K.", "excess_energy_J_per_m2": {"r²SCAN+rVV10": 0.468, "r²SCAN": 0.408, "PBEsol": 0.312, "LDA": 0.32, "spread_as_percent_of_the_main_value": 33}, "the_compound's_usual_phase": "wurtzite (P6₃mc)", "the_film's_energy_over_that_phase's_crystal_and_the_gases_meV_per_cation": {"r²SCAN+rVV10": 88.1, "r²SCAN": 76.7, "PBEsol": 58.7, "LDA": 60.1}, "energy_of_the_change_from_the_bare_film_eV": {"for": "each pair of charges", "r²SCAN+rVV10": -2.292, "r²SCAN": -2.171, "PBEsol": -2.021, "LDA": -2.02, "methods_agree_on_the_sign": "yes"}}, "r²SCAN+rVV10_stress": {"about": "The film's stress beyond its crystal's, as the mean of its two faces. It's positive where a face would shrink, and x is along the cell's first axis.", "excess_stress_N_per_m": {"xx": 1.98, "yy": 1.97, "xy": 0.0}}, "r²SCAN+rVV10_polarisation": {"the_crystal's_bound_charge_by_formal_charges": "1.92 e on each face of the cell (85 μC/cm²), positive on the top", "opposite_charge_of_the_moved_ions_e": 3, "cations'_mean_shift_against_the_anions_along_x_y_and_the_normal_A": {"in_the_crystal": [0.0, 0.0, 0.624], "in_the_film's_middle": [0.0, 0.0, 0.728]}, "about_that_shift": "The film's is the crystal's, plus the mean change in each middle cation's offset from the centre of the 5 anions that are its nearest in the unstrained crystal.", "that_shift_in_the_middle_along_the_crystal's_as_percent_of_it": 117}, "levels_eV": {"the_top's_vacuum_over_the_bottom's": {"r²SCAN+rVV10": 5.87, "r²SCAN": 5.99, "PBEsol": 5.54, "LDA": 5.38}, "a_triplet's_energy_over_this_state_in_r²SCAN+rVV10": "about 0.8. "}, "r²SCAN+rVV10_structure": {"about": "Coordinations are Hoppe's effective ones, with their weighted bond lengths. An anion's charge is Bader's, with its hydrogens'. A face's anions are those down to 1.2 Å under its outer layer of cations.", "space_group_within_0.05_A": "P1", "its_cut_leaves_two_like_faces": false, "the_crystal": {"coordination": 4.0, "bond_A": 1.969, "bader_charge_e": 1.27, "anions": ["8 O on 4 cations at 1.97 Å, -1.27 e"]}, "layers_of_cations_from_the_top": {"coordination": [4.4, 3.9, 4.0, 4.0, 3.9, 3.8], "bond_A": [2.169, 1.976, 1.976, 1.977, 1.979, 1.971], "bader_charge_e": [1.27, 1.26, 1.26, 1.26, 1.25, 1.24]}, "spacings_between_them_A": [2.695, 2.644, 2.642, 2.643, 2.649], "their_changes_from_the_crystal's_percent": [3.7, 1.7, 1.6, 1.6, 1.9], "each_face's_anions_and_any_foreign_ones_inside": {"top": ["3 Cl on 2 cations at 2.39 Å, -0.52 e", "4 O on 4 cations at 2.00 Å, -1.24 e"], "bottom": ["1 O on 3 cations at 1.91 Å, -1.26 e", "3 OH on 3 cations at 2.05 Å, -0.72 e"]}, "cell_A": [[6.461, 0.0, 0.0], [3.231, 5.596, 0.0], [0.0, 0.0, 30.7]], "fractional_positions": {"Cl": "0.9208 0.9993 0.7727; 0.0870 0.4196 0.7727; 0.5005 0.5856 0.7727", "Zn": "0.8362 0.3349 0.7220; 0.3253 0.3409 0.7126; 0.8424 0.8398 0.7126; 0.3414 0.8239 0.7126; 0.6651 0.1741 0.6279; 0.1681 0.1640 0.6279; 0.6750 0.6671 0.6279; 0.1695 0.6683 0.6250; 0.8361 0.3350 0.5413; 0.8347 0.8371 0.5410; 0.3352 0.3337 0.5409; 0.3381 0.8344 0.5409; 0.1690 0.6687 0.4552; 0.6697 0.6684 0.4549; 0.6690 0.1691 0.4549; 0.1688 0.1684 0.4548; 0.3368 0.8328 0.3689; 0.3366 0.3368 0.3689; 0.8356 0.8356 0.3689; 0.8330 0.3367 0.3688; 0.1688 0.1688 0.2837; 0.6803 0.6806 0.2823; 0.1455 0.6805 0.2823; 0.6802 0.1458 0.2823", "O": "0.6530 0.1846 0.6903; 0.1697 0.1517 0.6903; 0.6861 0.6684 0.6903; 0.1697 0.6682 0.6870; 0.8361 0.3350 0.6038; 0.8332 0.8413 0.6034; 0.3327 0.3321 0.6034; 0.3424 0.8317 0.6034; 0.1693 0.6684 0.5177; 0.6711 0.6677 0.5174; 0.6683 0.1701 0.5173; 0.1687 0.1673 0.5173; 0.3361 0.8347 0.4313; 0.3354 0.3356 0.4313; 0.8360 0.8356 0.4313; 0.8357 0.3354 0.4312; 0.1690 0.1686 0.3451; 0.6683 0.6685 0.3446; 0.6682 0.1699 0.3446; 0.1698 0.6683 0.3446; 0.8342 0.3362 0.2589; 0.3359 0.3361 0.2589; 0.3360 0.8343 0.2589; 0.8354 0.8356 0.2564", "H": "0.8375 0.3345 0.2273; 0.3342 0.3345 0.2273; 0.3343 0.8377 0.2273"}}, "notes_on_the_results": {"doubts": ["The gap of the film is closed in r²SCAN+rVV10, so electrons may have moved between its faces or into empty states. Its k-mesh is then too coarse, so its energies and the vacuum's step are unsure, and no band edge is given.", "By formal charges, the crystal's polarisation and any moved ions leave over 11 μC/cm² on each face. So its energy and stress include those of the field and the changed polarisation throughout it, and aren't its faces' own.", "The bare film that its change counts from is only metastable, 0.14 J/m² over one that has left the phase, in r²SCAN+rVV10."]}, "run_times": ["a crystal's r²SCAN+rVV10 relaxation in VASP, with steps from PET-MAD (4 atoms): 283 s on 8 vCPUs (AMD EPYC).", "a search of the faces with the learned potential PET-MAD, 5 runs (12 to 54 atoms): 176 to 314 s each on 16 vCPUs (AMD EPYC, Intel Xeon).", "a film's r²SCAN+rVV10 relaxation in VASP, with steps from PET-MAD, 2 runs (54 atoms): 2,599 to 2,757 s each on 32 vCPUs (Intel Xeon).", "relaxations with the learned potential PET-MAD, 2 runs (12 to 54 atoms): 30 to 33 s each on 8 vCPUs (AMD EPYC, Intel Xeon).", "a film's single points in VASP, in r²SCAN+rVV10, r²SCAN, PBEsol and the LDA, with Bader's charges by critic2 (54 atoms): 3,564 s on 32 vCPUs (Intel Xeon).", "a film's r²SCAN+rVV10 single point in VASP, as a triplet (54 atoms): 872 s on 32 vCPUs (Intel Xeon).", "a crystal's single points in VASP, in r²SCAN+rVV10, r²SCAN, PBEsol and the LDA, with Bader's charges by critic2 (16 atoms): 358 s on 16 vCPUs (Intel Xeon).", "a crystal's single points in VASP, in r²SCAN+rVV10, r²SCAN, PBEsol and the LDA, with Bader's charges by critic2, 2 runs (4 atoms): 164 to 258 s each on 8 vCPUs (AMD EPYC).", "a film's r²SCAN+rVV10 relaxation in VASP, with steps from PET-MAD, 10 runs (12 atoms): 324 to 2,549 s each on 8 vCPUs (AMD EPYC, Intel Xeon).", "a film's single points in VASP, in r²SCAN+rVV10, r²SCAN, PBEsol and the LDA, with Bader's charges by critic2 (12 atoms): 905 s on 8 vCPUs (AMD EPYC).", "a film's r²SCAN+rVV10 single point in VASP, as a triplet (12 atoms): 965 s on 8 vCPUs (AMD EPYC).", "a molecule's r²SCAN+rVV10 relaxation in VASP, and its single points in the other functionals (2 atoms): 239 s on 16 vCPUs (AMD EPYC).", "a crystal's one-shot HSE06 single point in VASP, after one in r²SCAN+rVV10 (4 atoms): 370 s on 8 vCPUs (AMD EPYC).", "a crystal's one-shot HSE06 single point in VASP, after one in r²SCAN+rVV10 (16 atoms): 521 s on 16 vCPUs (AMD EPYC)."]}